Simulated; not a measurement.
{"property": "XPS core-level shifts at a defect", "host": "germanium", "formula": "Ge", "space_group": "Fd-3m", "defect": "a vacancy of Ge next to an interstitial H", "symbol": "v_Ge–H_i(-1)", "charge": -1, "series": ["Core-level shifts of the host's atoms around an interstitial guest next to a vacancy of Ge in germanium"], "method": "Every value is calculated by DFT, and not measured, in the plane-wave PAW program VASP 6.6.1. The cell has 216 sites, on the measured lattice (at 298 K, doi:10.1107/S0021889875010965), with one mean-value k-point, a cutoff of 410 eV, a finer grid for the density than usual and the PAW files Ge_GW and H. The Ge that gets a hole has Ge_d_GW instead, whose d shell is in the valence, both with the hole and without, but not in the relaxation or the table of atoms. The start is the lowest state of this charge in an earlier search of many sites, shapes and spins, in r²SCAN and HSE06. Its relaxation is in the meta-GGA r²SCAN, as a closed shell. That state's bonds, charges and core levels are used to choose at most three atoms, within 5.5 Å of the defect. On that structure, r²SCAN, the screened hybrid HSE06 and the GGA PBEsol give each one's binding energy as the difference of two total energies (ΔSCF), without and with a whole core hole. Its electron leaves the cell, the valence electrons relax, and the atoms and the other core electrons are held. The hole has no spin, and there is no spin–orbit coupling. Such an energy holds a constant of the PAW file, so only its shift is given, from a reference in the same supercell. Our own code aligns each cell with the perfect one by its far atoms' core levels, and takes out the potential of a charged defect's images, as Kumagai and Oba's point charges (Phys. Rev. B 89, 195205) in the crystal's calculated static permittivity. Bader charges are from critic2, with the smooth valence density summed in the whole density's basins, so they can differ from all-electron ones. The warm-ups start from neutral atoms' density, which in a charged cell draws a harmless warning from VASP's mixer (BRMIX).", "definitions": "A positive shift is to a higher binding energy. It's that between two peaks of one sample, with one Fermi level, in the limit of few defects. A defect that moves the Fermi level also moves all the peaks together, which isn't counted. A charged defect's own potential is counted, with no screening by free carriers or by a nearby defect of the other sign. The initial-state part is from the Kohn–Sham core level in the ground state, and the screening part is the rest, which is negative where the electrons screen the hole better than at the reference. The final state is the one that an SCF with a closed shell reached, and there are no satellites, widths or intensities. Few atoms lie beside a dilute defect, so a shift doesn't show that its peak could be seen. A small v is a vacancy.", "lab_check": "This method missed its lab check, whose mark was a mean miss of 25%. On 36 shifts of a host's atom with one or two known bonds changed, r²SCAN's mean miss was 0.63 eV, or 56% of the measured shifts' mean size (59% in HSE06 and 52% in PBEsol). Of the 34 that were measured at 0.3 eV or more, it gave 33 the right sign and 1 almost no shift, but it gave the smaller shift of Si–H in silicon the wrong sign. All are lines of O, C, Si, Ge or As, so no metal's line was checked, and none was measured at a lone defect in a bulk crystal. They are of the same bond at a surface, at an interface or in a film, where its strain, screening and charge differ. Our shift was too large in 13 of the 14 where our defect was charged (mostly O–H), and too small in 15 of the 22 where it was neutral. On 6 shifts between two forms of a guest, mostly in heavily doped or implanted samples, r²SCAN's mean miss was 2.55 eV (89%), with every sign right. Most of that miss is from two shifts in SiO₂ between forms of opposite charge, which it made about 2.5 times too large.", "known_error": "In our tests in r²SCAN, a cell about twice as large moved 35 shifts at 16 charged defects by a mean 0.02 eV (1.5% of their mean size) and at most 0.08, and 12 shifts at 6 neutral ones by a mean 0.04 eV (6%) and at most 0.15, at a deep defect in silicon. A cutoff of 600 eV with harder PAW files for the light elements moved 20 shifts by a mean 0.01 eV (0.7%). Like atoms' core levels in the perfect cells differ by up to 0.04 eV, and mostly by under 0.01, so a shift of under 0.1 eV means little. Searching 61 defects again, with three times the random moves, found a lower state at 7 of their 183 stable charges (4%).", "notes": ["In the search for starts, another spin was too close to this closed shell to tell which is lower.", "H has no core level.", "With one k-point, atoms that should be alike beside a deep defect in silicon can differ in their places and shifts, and the most shifted of them is the one given. This host's narrow gap probably gives it the same error."], "lines": [{"line": "Ge 2p", "atom": "Ge2", "which": "the Ge whose bonds the defect changes most, or one of several such, which is on or near a site of its own, 1.5 Å from the nearest part of the defect", "neighbours_in_r²SCAN": "1 H at 1.54 Å and 3 Ge at 2.43 to 2.44 Å", "Bader_charge_in_r²SCAN_e": 0.25, "against": "the line of Ge in the perfect crystal", "shift_eV": {"r²SCAN": -0.3, "HSE06": -0.31, "PBEsol": -0.3}, "agreement_between_methods": "The three methods agree on the sign. They span 0.01 eV, or 3% of their mean size.", "parts_in_r²SCAN_eV": {"initial_state": -0.38, "screening": 0.08}, "alignment_and_images_included_in_r²SCAN_eV": -0.2, "reference_sites_in_r²SCAN": [{"neighbours": "4 Ge at 2.45 Å", "Bader_charge_e": 0.0}]}, {"line": "Ge 2p", "atom": "Ge3", "which": "of the Ge at and around the defect, the one with the largest initial-state shift, which is on or near a site of its own, 2.0 Å from the nearest part of the defect", "neighbours_in_r²SCAN": "3 Ge at 2.48 to 2.51 Å", "Bader_charge_in_r²SCAN_e": 0.04, "against": "the line of Ge in the perfect crystal", "shift_eV": {"r²SCAN": -0.95, "HSE06": -0.94, "PBEsol": -0.83}, "agreement_between_methods": "The three methods agree on the sign. They span 0.12 eV, or 13% of their mean size.", "parts_in_r²SCAN_eV": {"initial_state": -0.93, "screening": -0.02}, "alignment_and_images_included_in_r²SCAN_eV": -0.2, "reference_sites_in_r²SCAN": [{"neighbours": "4 Ge at 2.45 Å", "Bader_charge_e": 0.0}]}], "structure_in_r²SCAN": {"shape": "One H lies between the sites, with 1 Ge at 1.54 Å. A 4-fold site of Ge is empty, 1.07 Å from the H.", "largest_force_eV_per_Å": 0.03, "triplet_above_the_closed_shell_at_this_structure_and_k_point_eV": 0.31, "primitive_cell_Å": ["0.0000 2.8289 -2.8289", "-2.8285 -2.8288 0.0000", "0.0000 2.8289 2.8289"], "supercell_matrix": [[3, 6, 3], [3, 0, 3], [3, 0, -3]], "nearest_image_Å": 17}, "run_times": ["r²SCAN relaxation in VASP, with core levels and a triplet's single point (216 atoms): 1,895 s on 16 vCPUs (AMD EPYC).", "r²SCAN relaxation of the perfect cell in VASP, with core levels (216 atoms): 403 s on 16 vCPUs (AMD EPYC).", "r²SCAN single point in VASP, and its Bader charges in critic2, 2 runs (216 atoms): 768 to 897 s each on 16 vCPUs (AMD EPYC).", "r²SCAN single points without a core hole and with each, in VASP, from a semilocal warm-up, 3 runs (216 atoms): 1,184 to 1,512 s each on 16 vCPUs (AMD EPYC).", "HSE06 single point without a core hole, in VASP, from a semilocal warm-up, 4 runs (216 atoms): 1,335 to 2,123 s each on 16 vCPUs (AMD EPYC, Intel Xeon).", "HSE06 single point with a core hole, in VASP, from a semilocal warm-up, 3 runs (216 atoms): 1,834 to 2,658 s each on 16 vCPUs (AMD EPYC).", "PBEsol single points without a core hole and with each, in VASP, from a semilocal warm-up, 3 runs (216 atoms): 379 to 443 s each on 16 vCPUs (AMD EPYC).", "PBEsol single point without a core hole, in VASP, from a semilocal warm-up (216 atoms): 180 s on 16 vCPUs (AMD EPYC)."]}